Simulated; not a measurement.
{"formula": "Co8Ir", "space_group": "I4/mmm", "property": "magnetic moments under pressure", "method": {"name": "r²SCAN, from cells of slightly less and more volume with the shape and atoms relaxed, at 0 K", "program": "dft", "known_error": "In our tests of r²SCAN on three strongly magnetic metals, the net moment's fall with pressure was within 12% of the measured one in two of them, but three times too small in YFe₂, and in 29 crystals whose d ln m/d ln V was 1 or more, another meta-GGA found no magnetic order in half, and typically differed by a factor of two in the rest."}, "notes": ["The values leave out spin–orbit coupling.", "The remaining notes are on the crystal's structure and ground state.", "r²SCAN puts the magnetic metals Cr, Fe and Co too low in energy beside many of their compounds, so one that has been made can seem unstable, most of all where that element is among its competing phases.", "The magnetic orders were compared without spin–orbit coupling, which is strong on Ir, and can change which is lowest.", "r²SCAN can give a metal moments that are too large, or that the real one lacks, and can choose the wrong order."], "values": {"log_moment_slope_with_log_volume": 0.46, "hydrostatic_bulk_modulus_GPa": 209}, "structure": {"cell": {"a": 7.567, "c": 3.575}, "sites": [["Co", "8h", 0.3299, 0.3299, 0], ["Co", "8i", 0.3372, 0, 0], ["Ir", "2a", 0, 0, 0]], "relaxed_in": "r²SCAN", "starting_structure": "a calculated one from the Alexandria database"}, "ground_state": {"method": "r²SCAN", "program": "dft", "energy_above_hull_meV_per_atom": 14, "magnetic_order": "ferromagnetic"}, "notes_on_the_results": {"notes": ["With 2% less and more volume (steps of 0.02 in ln V), and the shape and atoms relaxed, in the same magnetic order, the pressure changes by +4.36 and −4.02 GPa, which is a bulk modulus of 209 GPa. Each 1% of volume changes a by 0.30% and c by 0.40%.", "The integral of the spin density's size, which is 1.99 μB per atom, changes by −0.94% when squeezed and by +0.89% when stretched, so d ln m/d ln V is 0.46. The net moment changes by −0.153 and +0.138 μB per formula unit."]}, "run_times": {"this_property": ["r²SCAN relaxation in a fixed cell, 7 runs (9 atoms, 1,029 k-points, spin-polarised): from 12 s (1 step) to 31 s (3 steps) on 16 vCPUs (AMD EPYC), summing to 2.5 min."]}}